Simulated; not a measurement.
{"formula": "Cs2CoSe2", "space_group": "Ibam", "property": "altermagnetism and spin splitting", "method": {"name": "r²SCAN+rVV10", "program": "dft", "known_error": "Its classing of a given order agreed with a second analysis for all 137 antiferromagnets in our tests, so it is as sure as the calculated order and structure."}, "notes": ["The remaining notes are on the crystal's structure and ground state.", "Without a U, the gap in r²SCAN+rVV10 of a compound with moments on an open d shell can be several times too narrow.", "r²SCAN+rVV10 can choose the wrong magnetic order, or give one to a crystal that really has none."], "values": {"is_altermagnet": false, "largest_spin_moment_within_a_sphere_μB": 2.31}, "structure": {"cell": {"a": 7.385, "b": 14.222, "c": 6.523}, "sites": [["Cs", "8j", 0.1642, 0.3513, 0], ["Co", "4a", 0, 0, 0.25], ["Se", "8j", 0.1698, 0.0936, 0]], "relaxed_in": "r²SCAN+rVV10", "starting_structure": "a calculated one from the Materials Project"}, "ground_state": {"method": "r²SCAN+rVV10", "program": "dft", "energy_above_hull_meV_per_atom": 0, "magnetic_order": "antiferromagnetic"}, "notes_on_the_results": {"notes": ["In the calculated order, spins are opposed in all of the Co–Co pairs at 3.26 Å. The real crystal's pattern can be another.", "It isn't an altermagnet, since a translation takes one spin's atoms to the other's, which makes the two spins' bands the same at every k-point. None of the orders that were searched is one."]}}